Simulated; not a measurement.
{"formula": "Ho6Zn23", "space_group": "Fm-3m", "property": "relaxed structure and formation energy", "method": {"name": "r²SCAN", "program": "our DFT code", "known_error": "On compounds of trivalent lanthanides with 4f in the core in our tests, it missed measured volumes by 1.5% and five formation enthalpies by 0.1 eV per atom on average. Its competing phases and elements may have used any of our builds. Put on one zero, their energies agreed within 0.13 meV per atom in nine of ten, but about one magnetic run in fifty ended in another state."}, "notes": ["A learned potential took the relaxation's first steps, and DFT finished it. No distortion of lower symmetry was looked for, except any that an order of spins or orbitals brings, so the crystal may be unstable against one.", "The hull is built from a list of measured and predicted phases of these elements, in the same method. Most of those were relaxed by a learned potential and then loosely by DFT, which in a few left the potential's cell as it was.", "The states at the Fermi level are averaged over about 0.1 eV.", "A label such as Zn1 counts that element's sites, in the structure's order.", "The formation energy is relative to hcp Ho (taken without spin, though weak 5d moments would lower that metal by about 20 meV per atom in r²SCAN with 4f frozen) and hcp Zn.", "Our list of phases has no other structure of this formula, so none was compared.", "Ho is calculated as trivalent, with its 4f electrons held in the core, so their moment and levels are left out. Its PAW file is pslibrary's, regenerated with an added f projector that was set by agreement with VASP.", "Holding 4f in the core leaves false steps in formation energy from one lanthanide to the next. The energy above the hull mostly cancels these steps. A frozen 4f shell overstates the lanthanides' contraction."], "structure": {"cell": {"a": 12.497}, "sites": [["Ho", "24e", 0.293, 0, 0], ["Zn", "4a", 0, 0, 0], ["Zn", "24d", 0, 0.25, 0.25], ["Zn", "32f", 0.1233, 0.1233, 0.1233], ["Zn", "32f", 0.3281, 0.3281, 0.3281]], "relaxed_in": "r²SCAN", "before_relaxation": {"source": "a calculated one from the Materials Project", "space_group": "Fm-3m", "cell": {"a": 12.514}, "sites": [["Ho", "24e", 0.2928, 0, 0], ["Zn", "4a", 0, 0, 0], ["Zn", "24d", 0, 0.25, 0.25], ["Zn", "32f", 0.1231, 0.1231, 0.1231], ["Zn", "32f", 0.328, 0.328, 0.328]]}}, "values": {"formation_energy_eV_per_atom": -0.359, "energy_above_hull_meV_per_atom": 17, "band_gap_eV": 0.0, "states_at_fermi_level_per_eV_per_atom": 0.3, "unenhanced_sommerfeld_coefficient_mJ_per_K2_per_mol_of_atoms": 0.71, "density_g_per_cm3": 8.48, "volume_Å3_per_atom": 16.83, "magnetic_order_without_4f_moments": "none", "dimensions_of_bonding": 3, "is_polar": false, "nearest_neighbours_Å": {"Zn–Zn": 2.55, "Ho–Zn": 3.04}, "neighbours": {"Ho": "12 Zn (4 at 3.04, 4 at 3.07 and 4 at 3.17 Å) and 4 Ho at 3.66 Å", "Zn1": "8 Zn at 2.67 Å [cube]", "Zn2": "8 Zn (4 at 2.55 and 4 at 2.72 Å) and 4 Ho at 3.17 Å [icosahedron]", "Zn3": "10 Zn (7 at 2.67 to 2.72 and 3 at 3.08 Å) and 3 Ho at 3.04 Å", "Zn4": "9 Zn (3 at 2.55, 3 at 2.70 and 3 at 2.76 Å) and 3 Ho at 3.07 Å [icosahedron]"}, "lowest_mixture_of_other_formulas": [{"formula": "Ho3Zn11", "space_group": "Immm", "share_of_atoms": 0.845, "formation_energy_eV_per_atom": -0.382, "structure_is_by_analogy": true}, {"formula": "HoZn5", "space_group": "P6/mmm", "share_of_atoms": 0.155, "formation_energy_eV_per_atom": -0.338, "structure_is_by_analogy": true}], "energy_above_that_mixture_meV_per_atom": 17}, "notes_on_the_results": {"notes": ["The relaxed crystal is itself among the listed phases, one from the Materials Project, and the Materials Project or the COD lists a sample in its space group.", "No lower state came from starting with parallel spins."]}, "run_times": {"relaxation_and_ground_state": ["The learned potential PET-OMat, first guess at the structure, which DFT may not use (29 atoms): 7 s on 4 vCPUs (AMD EPYC).", "Our DFT code, r²SCAN single point, 4 runs (29 atoms): from 17 s (4×4×4 k-mesh, light settings) to 32 s (4×4×4 k-mesh, spin-polarised, light settings) on 4 vCPUs (AMD EPYC), summing to 99 s.", "Our DFT code, r²SCAN single point (29 atoms, 6×6×6 k-mesh): 11 s on 16 vCPUs (AMD EPYC).", "Our DFT code, r²SCAN relaxation (29 atoms, 5×5×5 k-mesh, 7 steps): 19 s on 16 vCPUs (AMD EPYC).", "Our DFT code, r²SCAN single point with band energies (29 atoms, 5×5×5 k-mesh, bands at 32 k-points): 18 s on 16 vCPUs (AMD EPYC).", "Together these used 20 vCPU-minutes."]}}